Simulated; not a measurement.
{"property": "energy of a planar fault", "host": "GaSb", "host_structure": "zinc-blende", "fault": "antiphase boundary on (1 1 0)", "condition": "−2% of biaxial strain", "series": ["The antiphase boundary on (1 1 0) in zinc-blende GaSb, by biaxial strain"], "definition": "The energy is the excess over the perfect crystal, for each unit of the fault's area. The two elements change places across the boundary, so that as built like atoms bond, as many of each. The strain lies in the fault's plane, and the crystal is free along the normal.", "method": "r²SCAN, with plane waves and PAW, in a periodic cell of 56 atoms with no vacuum, and two boundaries in its 61 Å. Its structure was searched for in the unstrained neutral crystal. The learned potential PET-MAD relaxed 4 shaken starts, and 4 in cells doubled in the plane. r²SCAN relaxed the ideal structure, the potential's lowest and a shake of the best, with the atoms and the cell's third vector free. No atom was added or removed. The best was then shaken and relaxed again with the biaxial strain, so a quite different form that this favours would be missed. The plane waves faded out smoothly about a cutoff of 360 eV, with Gaussian smearing of 0.01 eV, and energies are taken to zero width. It was relaxed on 6×5×1 k-points, and its energy is on 11×8×1. The DFT code's search for lower electronic states ran on each final structure, and included magnetic ones. HSE06, PBEsol and LDA repeated it as single points on r²SCAN's structures, at 300, 300 and 300 eV. The structures were scaled by 0.997 for PBEsol and 0.986 for LDA, which brings the pure host to that functional's own volume. HSE06 took the coarser mesh, and its energies add r²SCAN's change from that to the finer one. TASK gave band edges alone. There is no spin–orbit coupling, and no vibration or temperature. Neighbours are listed out to 3.24 Å, or to 1.22 times the nearest one's distance if that is more.", "known_errors": "Boundaries of this sort haven't been checked against measurements. Cells half as long again moved 14 faults' energies by 1.2 mJ/m² (0.5%) on average, and at most by 9 (2.5%). A search with about three times the starts changed none of 19 boundaries drawn at random. The effect of strain or of carriers hasn't been checked against measurements.", "fault_energy_mJ_per_m2": {"r2SCAN": 211, "HSE06": 228, "PBEsol": 184, "LDA": 189}, "agreement": "The methods agree on the sign. They span 44, or 22% of their mean size.", "band_edges": {"about": "These are one-electron levels of the repeated cell, with no exciton. Each shift is from the perfect crystal's edge, aligned by the atoms' potentials midway between faults, and a narrowing over the gap means that the bands overlap. r²SCAN looked for the edges at the crystal's valleys and along lines of the plane's zone, and the other functionals took its best k-points, which are in the cell's first two reciprocal vectors. A share is a level's within 4 Å of a fault's middle, where 29% of the atoms lie. A level that the fault binds weakly or repels depends on the faults' spacing. A shift away from the gap comes from the repetition, and a lone fault has none. Against 12 measured falls of an exciton's energy at stacking faults, HSE06's narrowing had a median error of 23% (0.03 eV). It was within 15% for six of seven faults in 4H-SiC and 78% too large for the (4,1) fault, and 31 to 52% too small in GaN, ZnO and GaAs. Other boundaries' levels weren't checked. Cells half as long again moved five narrowings by 0.02 eV (14%) on average, and more than doubled 3C-SiC's, which is polar.", "HSE06": {"perfect_gap_eV": 0.805, "narrowing_eV": 0.086, "last_filled_level": {"shift_eV": 0.013, "share_near_a_fault": 0.41, "k_in_the_plane": [0.0, 0.0]}, "first_empty_level": {"shift_eV": -0.073, "share_near_a_fault": 0.37, "k_in_the_plane": [0.5, 0.5]}}, "r2SCAN": {"perfect_gap_eV": 0.48, "narrowing_eV": 0.081, "last_filled_level": {"shift_eV": 0.014, "share_near_a_fault": 0.42, "k_in_the_plane": [0.0, 0.0]}, "first_empty_level": {"shift_eV": -0.067, "share_near_a_fault": 0.36, "k_in_the_plane": [0.5, 0.5]}}, "TASK": {"perfect_gap_eV": 0.915, "narrowing_eV": 0.115, "last_filled_level": {"shift_eV": 0.023, "share_near_a_fault": 0.37, "k_in_the_plane": [0.0, 0.0]}, "first_empty_level": {"shift_eV": -0.092, "share_near_a_fault": 0.39, "k_in_the_plane": [0.5, 0.5]}}, "agreement_on_the_narrowing": "The methods agree on the sign. They span 0.034, or 36% of their mean size."}, "at_the_fault_r2SCAN": {"energy_for_each_cell_of_the_plane_meV": 336.8, "area_of_that_cell_ang2": 25.54, "on_the_coarser_mesh_mJ_per_m2": 211, "expansion_along_the_normal_ang": 0.015, "nearest_inequivalent_atoms": [{"element": "Ga", "height_ang": -5.49, "neighbours_ang": "2 Sb at 2.619, 2 Sb at 2.641", "bader_charge_e": 0.38}, {"element": "Sb", "height_ang": -5.49, "neighbours_ang": "2 Ga at 2.619, 2 Ga at 2.644", "bader_charge_e": -0.38}, {"element": "Ga", "height_ang": -3.31, "neighbours_ang": "2 Sb at 2.617, 1 Sb at 2.644, 1 Sb at 2.657", "bader_charge_e": 0.37}, {"element": "Sb", "height_ang": -3.29, "neighbours_ang": "2 Ga at 2.617, 1 Ga at 2.641, 1 Ga at 2.657", "bader_charge_e": -0.38}, {"element": "Sb", "height_ang": -1.19, "neighbours_ang": "2 Ga at 2.635, 1 Ga at 2.657, 1 Sb at 2.824", "bader_charge_e": -0.26}, {"element": "Ga", "height_ang": -1.0, "neighbours_ang": "1 Ga at 2.425, 2 Sb at 2.635, 1 Sb at 2.657", "bader_charge_e": 0.28}]}, "perfect_crystal_r2SCAN": {"space_group": "F-43m (216)", "unstrained_cell_to_which_the_indices_refer": {"a_ang": 6.132, "b_ang": 6.132, "c_ang": 6.132, "alpha": 90.0, "beta": 90.0, "gamma": 90.0}, "bulk_modulus_at_fixed_shape_and_sites_GPa": 54, "unstrained_gap_eV": 0.42, "stress_xx_yy_zz_GPa_tension_positive": [-2.8, -2.1, 0.0], "atoms": [{"element": "Ga", "neighbours_ang": "2 Sb at 2.619, 2 Sb at 2.642", "bader_charge_e": 0.38}, {"element": "Sb", "neighbours_ang": "2 Ga at 2.619, 2 Ga at 2.642", "bader_charge_e": -0.38}]}, "structure_r2SCAN": {"space_group": "Pnnm (58)", "cell_ang": [[4.25, 0.0, 0.0], [0.0, 6.01, 0.0], [0.0, 0.0, 61.445]], "atoms_ang": ["Ga 2.125 3.064 1.086", "Sb 0.000 4.595 1.087", "Ga 0.000 0.059 3.280", "Sb 2.125 1.590 3.279", "Ga 2.125 3.063 5.473", "Sb 0.000 4.594 5.473", "Ga 0.000 0.059 7.666", "Sb 2.125 1.589 7.666", "Ga 2.125 3.059 9.861", "Sb 0.000 4.591 9.859", "Ga 0.000 0.078 12.038", "Sb 2.125 1.605 12.065", "Ga 2.125 2.951 14.356", "Sb 0.000 4.497 14.165", "Sb 0.000 0.020 16.537", "Ga 2.125 1.566 16.347", "Sb 2.125 2.912 18.637", "Ga 0.000 4.438 18.665", "Sb 0.000 -0.074 20.844", "Ga 2.125 1.457 20.841", "Sb 2.125 2.927 23.037", "Ga 0.000 4.458 23.036", "Sb 0.000 -0.077 25.229", "Ga 2.125 1.453 25.230", "Sb 2.125 2.927 27.423", "Ga 0.000 4.458 27.422", "Sb 0.000 -0.078 29.615", "Ga 2.125 1.453 29.616", "Sb 2.125 2.927 31.809", "Ga 0.000 4.458 31.809", "Sb 0.000 -0.078 34.002", "Ga 2.125 1.453 34.002", "Sb 2.125 2.928 36.195", "Ga 0.000 4.458 36.195", "Sb 0.000 -0.078 38.388", "Ga 2.125 1.453 38.388", "Sb 2.125 2.931 40.581", "Ga 0.000 4.462 40.584", "Sb 0.000 -0.093 42.788", "Ga 2.125 1.433 42.760", "Sb 2.125 3.024 44.888", "Ga 0.000 4.571 45.078", "Ga 0.000 -0.054 47.069", "Sb 2.125 1.492 47.259", "Ga 2.125 3.083 49.387", "Sb 0.000 4.610 49.359", "Ga 0.000 0.054 51.563", "Sb 2.125 1.586 51.566", "Ga 2.125 3.064 53.759", "Sb 0.000 4.594 53.759", "Ga 0.000 0.058 55.952", "Sb 2.125 1.589 55.952", "Ga 2.125 3.064 58.145", "Sb 0.000 4.595 58.145", "Ga 0.000 0.059 60.338", "Sb 2.125 1.590 60.338"]}, "run_times": ["r²SCAN relaxation of the perfect crystal, in the DFT code (2 atoms): 9 s on 8 vCPUs (AMD EPYC).", "a search of a boundary's structures on the learned potential PET-MAD (56 atoms): 41 s on 16 vCPUs (AMD EPYC).", "r²SCAN relaxation of a fault, with single points of it and of the perfect crystal, in the DFT code (56 atoms): 1,504 s on 16 vCPUs (Intel Xeon).", "r²SCAN relaxation of a fault under its strain or carriers, with single points of it and of the perfect crystal, in the DFT code (56 atoms): 723 s on 16 vCPUs (AMD EPYC).", "HSE06 single points on r²SCAN's structures, in the DFT code (56 atoms): 808 s on 16 vCPUs (AMD EPYC).", "PBEsol search for the perfect crystal's volume, in the DFT code (2 atoms): 5 s on 8 vCPUs (AMD EPYC).", "PBEsol single points on r²SCAN's structures, in the DFT code (56 atoms): 131 s on 16 vCPUs (AMD EPYC).", "LDA search for the perfect crystal's volume, in the DFT code (2 atoms): 4 s on 8 vCPUs (AMD EPYC).", "LDA single points on r²SCAN's structures, in the DFT code (56 atoms): 222 s on 16 vCPUs (Intel Xeon).", "TASK single points on r²SCAN's structures, in the DFT code (56 atoms): 928 s on 16 vCPUs (Intel Xeon)."]}